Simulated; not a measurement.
{"formula": "Hg3PaSe2Br6", "space_group": "C2/m", "property": "orbital make-up of the electronic states", "method": {"name": "r²SCAN+rVV10, with Löwdin's projections of the states", "program": "our DFT code", "known_error": "In our tests on 61 crystals, our DFT code and VASP agreed within 0.05 eV on a centre and 1 point on a share nine times in ten, but another choice of orbitals often changes a share by 10 to 60% of itself, and typically moves a centre by 0.1 eV, or by 0.3 for an early metal's d and 0.7 for a metal's p."}, "notes": ["Our DFT code projects the states on free atoms' orbitals, made orthogonal by Löwdin's method, and our own script averages over energy, so counts and shares are approximate.", "A shell's centre is the mean energy of the middle 80% of its filled states, over all its element's atoms, and its marks are the means around their 10% and 90% points. Its count includes its share of the bonds, so a formally empty shell has one too.", "Energies are from the valence-band top, and states are counted down to −12 eV, or −17 for Hg 5d, Pa 6d, Se 4p and Br 4p. A shell may have gaps between its marks, so its centre is a mean and needn't be a level. Weight in a distant band can pull a mark far out, and the centre too.", "In reality the 5f states of Pa are much changed by spin–orbit coupling and by correlation, which are left out, so their figures are only a rough guide.", "The shares of the highest filled and the lowest empty state are means over any states that are degenerate with them. Those within 0.3 eV can differ, since a flatter band nearby can outweigh that state.", "The d shell of Pa is wide enough to take in part of the neighbours' states, so its weight in the filled states can be too high.", "These states are calculated without spin–orbit coupling, which would split Br 4p, Hg 5d and Se 4p.", "The remaining notes are on the crystal's structure and ground state.", "Few compounds of Pa have been made, so a missing competing phase is likelier than usual.", "r²SCAN+rVV10 can choose the wrong magnetic order, or give one to a crystal that really has none."], "caution": "Some of these results are doubtful; see the notes after them.", "structure": {"cell": {"a": 17.03, "b": 7.53, "c": 6.859, "beta": 114.5}, "sites": [["Hg", "2a", 0, 0, 0], ["Hg", "4e", 0.25, 0.25, 0], ["Pa", "2d", 0, 0.5, 0.5], ["Se", "4i", 0.1828, 0, 0.1179], ["Br", "4i", 0.4124, 0, 0.0648], ["Br", "8j", 0.107, 0.2466, 0.4702]], "relaxed_in": "r²SCAN+rVV10", "starting_structure": "a calculated one from the Alexandria database"}, "values": {"filled_shells": {"Hg 5d": {"electrons_per_atom": 9.9, "centre_eV": -6.81, "lower_mark_eV": -7.6, "upper_mark_eV": -5.9}, "Pa 6d": {"electrons_per_atom": 2.6, "centre_eV": null, "lower_mark_eV": null, "upper_mark_eV": -3.1}, "Pa 5f": {"electrons_per_atom": 1.6, "centre_eV": -2.9, "lower_mark_eV": -3.7, "upper_mark_eV": -1.8}, "Se 4p": {"electrons_per_atom": 4.7, "centre_eV": -2.85, "lower_mark_eV": null, "upper_mark_eV": -1.3}, "Br 4p": {"electrons_per_atom": 5.2, "centre_eV": -3.37, "lower_mark_eV": -4.7, "upper_mark_eV": -2.3}}, "shares_within_0.3_eV_of_the_valence_band_top_percent": {"Se 4p": 41, "Pa 5f": 7, "Br 4p": 4, "Hg 5d": 3, "Pa 6d": 1, "the rest": 45}, "shares_within_0.3_eV_of_the_conduction_band_bottom_percent": {"Pa 5f": 81, "Se 4p": 7, "Br 4p": 3, "the rest": 8}, "shares_of_the_highest_filled_state_percent": {"Se 4p": 37, "Pa 5f": 10, "Br 4p": 4, "Hg 5d": 2, "Pa 6d": 1, "the rest": 46}, "shares_of_the_lowest_empty_state_percent": {"Pa 5f": 79, "Se 4p": 9, "Br 4p": 1, "the rest": 11}}, "ground_state": {"method": "r²SCAN+rVV10", "program": "our DFT code", "energy_above_hull_meV_per_atom": 75, "magnetic_order": "antiferromagnetic", "kind_of_order_is_decided_in_this_method": false}, "notes_on_the_results": {"notes": ["Part of Pa 6d lies far down, among the s bands, which pull its lower mark down to −15.7 eV, and can pull its centre too, which comes out at −5.95 eV, so neither is given as a value.", "Part of Se 4p lies far down, among the s bands, which pull its lower mark down to −6.4 eV, so that isn't given as a value.", "The rest of the states lies in shells that aren't named, such as most elements' outer s, or in no orbital, as between the atoms. At the valence-band top it is so large that the named shells are a poor description. Most metals' empty p shells aren't projected on, so their neighbours' counts and shares take in part of that weight.", "The remaining notes are on the crystal's structure and ground state.", "Started from a learned potential's guess instead, DFT relaxes the crystal into another form, with space group C2/m and 31.53 Å³ per atom, which is 17 meV per atom lower, and which the energy above the hull doesn't count.", "The ground state's band edges weren't searched for again with spin–orbit coupling, so its gap with that may be too wide.", "In r²SCAN+rVV10, a gap as narrow as this crystal's is often half the real one, or less."]}, "run_times": {"this_property": ["Our DFT code, r²SCAN+rVV10 single point with density of states (24 atoms, 5×5×5 k-mesh, 9×9×9 k-mesh for the density of states, spin-polarised): 4.5 min on 16 vCPUs (Intel Xeon)."]}}